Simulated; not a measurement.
{"formula": "NbV2S", "space_group": "Cmcm", "property": "relaxed structure and formation energy", "method": {"name": "r²SCAN", "program": "dft", "known_error": "On compounds other than oxides and halides in our tests, it missed measured formation enthalpies by 0.06 eV per atom and volumes by 1.6% on average. Its competing phases and elements may have used one too. Put on one zero, their energies agreed within 0.13 meV per atom in nine of ten, but about one magnetic run in fifty ended in another state."}, "notes": ["A learned potential took the relaxation's first steps, and DFT finished it. No distortion of lower symmetry was looked for, except any that an order of spins or orbitals brings, so the crystal may be unstable against one.", "The hull is built from a list of measured and predicted phases of these elements, in the same method. Most of those were relaxed by a learned potential and then loosely by DFT, which in a few left the potential's cell as it was.", "In our tests the cohesive energies of 22 transition metals missed by 0.4 eV per atom on average, and a compound carries its elements' errors in proportion.", "The states at the Fermi level are averaged over about 0.1 eV.", "The formation energy is relative to bcc Nb, bcc V and orthorhombic S₈.", "Our list of phases has no other structure of this formula, so none was compared."], "structure": {"cell": {"a": 3.283, "b": 9.221, "c": 7.227}, "sites": [["Nb", "4c", 0, 0.0462, 0.25], ["V", "8f", 0, 0.3515, 0.0537], ["S", "4c", 0, 0.7615, 0.25]], "relaxed_in": "r²SCAN", "before_relaxation": {"source": "a calculated one from the Alexandria database", "space_group": "Cmcm", "cell": {"a": 3.299, "b": 9.275, "c": 7.249}, "sites": [["Nb", "4c", 0, 0.0484, 0.25], ["V", "8f", 0, 0.3525, 0.0537], ["S", "4c", 0, 0.7628, 0.25]]}}, "values": {"formation_energy_eV_per_atom": -0.633, "energy_above_hull_meV_per_atom": 50, "cohesive_energy_eV_per_atom": 5.32, "band_gap_eV": 0.0, "states_at_fermi_level_per_eV_per_atom": 0.88, "unenhanced_sommerfeld_coefficient_mJ_per_K2_per_mol_of_atoms": 2.08, "density_g_per_cm3": 6.89, "volume_Å3_per_atom": 13.67, "magnetic_order": "none", "dimensions_of_bonding": 3, "is_polar": false, "nearest_neighbours_Å": {"V–S": 2.32, "Nb–S": 2.58}, "neighbours": {"Nb": "3 S (2 at 2.58 and 1 at 2.62 Å), 10 V (4 at 2.82, 4 at 2.90 and 2 at 3.15 Å) and 2 Nb at 3.28 Å", "V": "3 S (2 at 2.32 and 1 at 2.43 Å), 6 V (4 at 2.61 to 2.85 and 2 at 3.28 Å) and 5 Nb (2 at 2.82, 2 at 2.90 and 1 at 3.15 Å)", "S": "6 V (4 at 2.32 and 2 at 2.43 Å) and 3 Nb (2 at 2.58 and 1 at 2.62 Å)"}, "lowest_mixture_of_other_formulas": [{"formula": "VS", "space_group": "P6_3/mmc", "share_of_atoms": 0.5, "formation_energy_eV_per_atom": -1.319, "structure_is_from": "the Materials Project"}, {"formula": "NbV2", "space_group": "P6_3/mmc", "share_of_atoms": 0.375, "formation_energy_eV_per_atom": -0.063, "structure_is_by_analogy": true}, {"formula": "Nb", "share_of_atoms": 0.125}], "energy_above_that_mixture_meV_per_atom": 50}, "notes_on_the_results": {"notes": ["Through its 3 S, Nb shares edges with 2 V, and corners with 6 Nb (Nb–S–Nb 79 to 140°) and 14 V. Through its 3 S, V shares edges with 1 Nb and 3 V, and corners with 7 Nb and 9 V (V–S–V 90 to 138°).", "The relaxed crystal is itself among the listed phases, one from Alexandria.", "No lower state came from starting with parallel or opposed spins."]}, "run_times": {"relaxation_and_ground_state": ["The learned potential PET-OMat, first guess at the structure, which DFT may not use (8 atoms): 8 s on 4 vCPUs (Intel Xeon).", "r²SCAN single point, 9 runs (8 atoms): from 8 s (432 k-points, light settings) to 26 s (432 k-points, spin-polarised, light settings) on 4 vCPUs (AMD EPYC), summing to 2.4 min.", "r²SCAN single point, 3 runs (spin-polarised, light settings): from 11 s (8 atoms, 432 k-points) to 20 s (16 atoms, 240 k-points) on 16 vCPUs (AMD EPYC), summing to 45 s.", "r²SCAN relaxation, 2 runs (8 atoms): 12 s (400 k-points, 7 steps) and 12 s (800 k-points, 4 steps) on 16 vCPUs (AMD EPYC).", "r²SCAN single point with band energies (8 atoms, 432 k-points, bands at 330 k-points): 10 s on 16 vCPUs (AMD EPYC).", "Together these used 31 vCPU-minutes."]}}